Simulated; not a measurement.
{"formula": "BiInO4", "space_group": "Cmmm", "property": "relaxed structure and formation energy", "method": {"name": "r²SCAN", "program": "dft", "known_error": "On oxides and halides in our tests, it missed measured formation enthalpies by 0.07 eV per atom and volumes by 1% on average. Its competing phases and elements may have used any of our builds. Put on one zero, their energies agreed within 0.13 meV per atom in nine of ten, but about one magnetic run in fifty ended in another state."}, "notes": ["A learned potential took the relaxation's first steps, and DFT finished it. No distortion of lower symmetry was looked for, except any that an order of spins or orbitals brings, so the crystal may be unstable against one.", "The values with spin–orbit coupling rest on a further run, with no atom moved. All the others leave it out. In our tests on four compounds of Pb, formation energies lay 0.12 eV per atom below measured enthalpies on average without the coupling, and 0.03 below with it.", "The hull is built from a list of measured and predicted phases of these elements, in the same method. Most of those were relaxed by a learned potential and then loosely by DFT, which in a few left the potential's cell as it was.", "Without spin–orbit coupling, which lowers free atoms of Tl, Pb, Bi and Po, the cohesive energy is too high.", "A label such as O1 counts that element's sites, in the structure's order.", "The formation energy is relative to rhombohedral Bi, tetragonal In and O₂ molecules."], "caution": "Some of these results are doubtful; see the notes after them.", "values": {"formation_energy_eV_per_atom": -1.3, "energy_above_hull_meV_per_atom": 27, "cohesive_energy_eV_per_atom": 3.97, "band_gap_eV": 0.0, "states_at_fermi_level_per_eV_per_atom": null, "unenhanced_sommerfeld_coefficient_mJ_per_K2_per_mol_of_atoms": null, "density_g_per_cm3": 8.03, "volume_Å3_per_atom": 13.36, "magnetic_order": "none", "formation_energy_with_spin_orbit_eV_per_atom": -1.22, "band_gap_with_spin_orbit_eV": 0.0, "states_at_fermi_level_with_spin_orbit_per_eV_per_atom": null, "dimensions_of_bonding": 3, "is_polar": false, "nearest_neighbours_Å": {"Bi–O": 2.06, "In–O": 2.14}, "neighbours": {"Bi": "6 O (2 at 2.06 and 4 at 2.15 Å) [BiO₆ octahedron, angles 78 to 102°]", "In": "6 O (4 at 2.14 and 2 at 2.18 Å) [InO₆ octahedron, angles 77 to 103°]", "O1": "1 Bi at 2.06 Å and 2 In at 2.14 Å", "O2": "2 Bi at 2.15 Å and 1 In at 2.18 Å"}, "shortest_distances_of_other_pairs_Å": {"Bi–Bi": 3.35, "In–In": 3.35, "Bi–In": 3.79}, "lowest_mixture_of_other_formulas": [{"formula": "Bi3InO7", "space_group": "Ima2", "share_of_atoms": 0.611, "formation_energy_eV_per_atom": -1.325, "structure_is_from": "our own calculations"}, {"formula": "In2O3", "space_group": "Ia-3", "share_of_atoms": 0.278, "formation_energy_eV_per_atom": -1.851, "structure_is_from": "the Materials Project"}, {"formula": "O2", "space_group": "C2/m", "share_of_atoms": 0.111, "formation_energy_eV_per_atom": -0.028, "structure_is_from": "the Materials Project"}], "energy_above_that_mixture_meV_per_atom": 27}, "structure": {"cell": {"a": 6.795, "b": 7.052, "c": 3.347}, "sites": [["Bi", "2a", 0, 0, 0], ["In", "2c", 0.5, 0, 0.5], ["O", "4g", 0.303, 0, 0], ["O", "4j", 0, 0.1907, 0.5]], "relaxed_in": "r²SCAN", "before_relaxation": {"source": "a calculated one from the Open Quantum Materials Database", "space_group": "Cmmm", "cell": {"a": 6.828, "b": 7.077, "c": 3.374}, "sites": [["Bi", "2a", 0, 0, 0], ["In", "2c", 0.5, 0, 0.5], ["O", "4g", 0.3041, 0, 0], ["O", "4j", 0, 0.1912, 0.5]]}}, "notes_on_the_results": {"notes": ["Through its 6 O, Bi shares edges with 2 Bi, and corners with 8 In. Through its 6 O, In shares edges with 2 In, and corners with 8 Bi.", "Learned potentials relaxed some other structures of this formula and put them higher, and DFT didn't calculate them. The nearest is in space group Pnma, and is estimated to lie about 75 meV per atom higher.", "The relaxed crystal is itself among the listed phases, one from OQMD.", "No moments survive from a start with parallel spins.", "Any gap is under 0.05 eV, as the valence and conduction bands touch or nearly do.", "With spin–orbit coupling any gap is at most 0.02 eV.", "Its bands, in r²SCAN, touch or overlap only slightly, and that functional can close a real gap.", "No value is given for the states at the Fermi level or the Sommerfeld coefficient, since the states vary too steeply with energy there for an average to describe them."]}, "run_times": {"relaxation_and_ground_state": ["The learned potential PET-MAD, first guess at the structure, which DFT may not use (6 atoms): 15 s on 4 vCPUs (AMD EPYC).", "r²SCAN single point, 5 runs (6 atoms): from 4 s (144 k-points, light settings) to 18 s (1,100 k-points) on 4 vCPUs, summing to 40 s.", "r²SCAN relaxation (6 atoms, 216 k-points, 5 steps): 8 s on 4 vCPUs (AMD EPYC).", "r²SCAN single point with band energies, 2 runs (6 atoms, 512 k-points): 11 s (bands at 1,417 k-points) and 13 s (bands at 416 k-points) on 16 vCPUs.", "r²SCAN single point with band energies, 2 runs (6 atoms, 512 k-points): 7 s (bands at 21 k-points) and 7 s (bands at 14 k-points) on 4 vCPUs (AMD EPYC).", "r²SCAN single point with density of states (6 atoms, 216 k-points, 1,728-point k-mesh for the density of states): 10 s on 4 vCPUs (Intel Xeon).", "r²SCAN+SOC single point with density of states (6 atoms, 216 k-points, 1,728-point k-mesh for the density of states): 18 s on 16 vCPUs (AMD EPYC).", "r²SCAN+SOC single point with band energies (6 atoms, 216 k-points, bands at 13 k-points): 10 s on 4 vCPUs (AMD EPYC).", "Together these used 18 vCPU-minutes."]}}